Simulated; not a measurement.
{"material": "Mg(0001) on Ta₂O₅(100) (B-type pentoxide structure)", "family": "metal films on ceramics with which they would react", "design": {"metal": "Mg(0001)", "substrate": "Ta2O5(100)"}, "interface": "Mg(0001) on Ta₂O₅(100) (B-type pentoxide structure)", "metal_structure": "hcp", "model": "A clean film on a clean face, at 0 K. It is strained to a common cell with at least six of its atoms to a layer, and never to a smaller one or a multiple of that, even where the two lattices match, so it usually meets the face at many different sites. The work of adhesion is the work to part them, or twice the metal's surface energy if that is less. The contact angle follows from it by the Young–Dupré equation.", "method": "r²SCAN+rVV10 with PAW at 450 eV, in the DFT code. The learned potential PET-MAD searched for the face's reconstruction and the film's placing, and DFT relaxed the lowest that it found, with the ceramic's lower half held and the film's outer layers rigid. There is no dipole correction. Each material's crystal and surface energy, and an insulator's band edges, were calculated once beforehand, and aren't among this design's timed runs.", "check_against_measurements": {"summary": "This method failed its check. On 45 pairs that would react, changes in the work of adhesion were 1.3 J/m² from those of liquid drops, mostly read at second hand, where 0.45 was allowed and predicting none gives 0.94. Under half of the large changes had the right sign. The drops' works were divided by 0.78, for temperature. A real drop lies on the products of its reaction, while this film lies on the unreacted crystal. The angle was not scored, and the height and any barrier are unchecked.", "properties": {}}, "warnings": ["A barrier below about 1 eV may be no barrier at all, since r²SCAN's Fermi level stops near its own conduction edge, which lies up to 0.8 eV below HSE06's.", "There is no Hubbard U, and no spin unless the metal is a magnet, so electrons that pass to the oxide's cations are poorly described."], "work_of_adhesion_J_per_m2": 0.92, "work_to_part_J_per_m2": 0.92, "work_to_part_before_sides_relax_J_per_m2": 1.16, "work_to_part_by_PET_MAD_J_per_m2": 0.72, "given_back_as_sides_relax_J_per_m2": {"film": 0.02, "ceramic": 0.21}, "contact_angle_degrees": 67, "metal_surface_energy_J_per_m2": 0.66, "ceramic_surface_energy_mean_of_both_faces_J_per_m2": 1.26, "first_layer_above_highest_ceramic_atom_angstrom": 1.81, "first_layer_to_nearest_ceramic_atom": {"Mg–O": {"least_angstrom": 2.04, "mean_angstrom": 2.15, "film_atoms": 6, "film_atoms_near_the_least": 6, "near_means_within_angstrom": 0.35}, "Mg–Ta": {"least_angstrom": 3.14, "mean_angstrom": 3.18, "film_atoms": 6, "film_atoms_near_the_least": 6, "near_means_within_angstrom": 0.35}}, "in_the_top_angstrom_of_a_cell_of_the_bare_face": "4 O and 2 Ta", "area_angstrom2": 53.4, "film_principal_strains": [0.0146, -0.0004], "angle_as_laid_between_film_shortest_in_plane_bond_and_face_shortest_repeat_degrees": 0.0, "k_mesh": [5, 3, 1], "electron_barrier_with_HSE06_edges_eV": 0.45, "ceramic_HSE06_gap_on_its_mesh_eV": 4.79, "barrier_range_over_the_middle_atoms_eV": 0.13, "barrier_definition": "The bulk's HSE06 conduction edge, lined up on the electrostatic potential at the slab's middle atoms, less the slab's r²SCAN+rVV10 Fermi level. The range is the span of those atoms' line-ups. That span is between single sites of a thin, relaxed slab, and isn't the mean's error. In 173 test designs the innermost atoms alone moved the mean by at most about 0.25 eV.", "bulk_HSE06_and_r2SCAN_edges_seconds_on_16_CPUs": 100, "crystals": ["Ta₂O₅ is indexed in C2/c, with a = 12.782 Å, b = 4.846 Å, c = 5.512 Å, β = 104.2°, as DFT relaxed it. It started from the Crystallography Open Database's entry 1528678, of Nb2O5, which PET-MAD relaxed first."], "structure_relaxed_by_PET_MAD": {"cell_angstrom": [[0.0, 5.512, 0.0], [-9.691, 0.0, 0.0], [0.0, 0.0, 32.044]], "elements": ["O", "O", "O", "O", "Ta", "Ta", "Ta", "Ta", "O", "O", "O", "O", "O", "O", "O", "O", "O", "O", "O", "O", "Ta", "Ta", "Ta", "Ta", "O", "O", "O", "O", "O", "O", "O", "O", "Ta", "Ta", "Ta", "Ta", "O", "O", "O", "O", "O", "O", "O", "O", "O", "O", "O", "O", "Ta", "Ta", "Ta", "Ta", "O", "O", "O", "O", "Mg", "Mg", "Mg", "Mg", "Mg", "Mg", "Mg", "Mg", "Mg", "Mg", "Mg", "Mg", "Mg", "Mg", "Mg", "Mg", "Mg", "Mg", "Mg", "Mg", "Mg", "Mg", "Mg", "Mg"], "positions_angstrom": [[-4.699, 0.429, 5.5], [-9.545, 0.429, 5.5], [-0.143, 3.185, 5.5], [-4.989, 3.185, 5.5], [-3.766, 4.433, 6.303], [-8.612, 4.433, 6.303], [-1.078, 1.677, 6.302], [-5.924, 1.677, 6.302], [-2.555, 2.927, 6.341], [-7.401, 2.927, 6.341], [-2.287, 0.17, 6.339], [-7.133, 0.17, 6.339], [-4.359, 4.53, 8.094], [-9.205, 4.53, 8.094], [-0.487, 1.773, 8.094], [-5.333, 1.773, 8.094], [-2.145, 3.645, 9.439], [-6.991, 3.645, 9.439], [-2.701, 0.889, 9.439], [-7.547, 0.889, 9.439], [-1.196, 2.117, 9.828], [-6.042, 2.117, 9.828], [-3.649, 4.873, 9.827], [-8.495, 4.873, 9.827], [-0.35, 0.32, 10.637], [-5.196, 0.32, 10.637], [-4.496, 3.076, 10.637], [-9.341, 3.076, 10.637], [-2.073, 2.009, 11.782], [-6.921, 1.996, 11.789], [-2.771, 4.766, 11.781], [-7.616, 4.754, 11.789], [-1.213, 0.194, 12.52], [-6.054, 0.191, 12.521], [-3.633, 2.952, 12.522], [-8.484, 2.947, 12.516], [-0.278, 4.188, 12.973], [-5.125, 4.181, 12.97], [-4.567, 1.433, 12.971], [-9.411, 1.425, 12.968], [-2.916, 3.401, 14.311], [-7.761, 3.204, 14.337], [-1.927, 0.645, 14.31], [-6.767, 0.447, 14.345], [-4.774, 4.865, 16.442], [-9.582, 4.88, 15.742], [-0.053, 2.116, 16.437], [-4.931, 2.112, 15.744], [-3.548, 3.386, 16.069], [-8.379, 3.442, 16.073], [-1.28, 0.635, 16.061], [-6.139, 0.683, 16.083], [-2.612, 1.916, 16.928], [-7.2, 2.022, 17.008], [-2.208, 4.675, 16.921], [-7.319, 4.773, 17.012], [-8.096, 4.887, 18.895], [-6.404, 7.65, 18.884], [-11.253, 4.707, 18.87], [-9.684, 7.54, 18.737], [-14.508, 4.793, 18.731], [-12.941, 7.467, 18.875], [-9.669, 5.719, 21.426], [-8.056, 8.457, 21.355], [-12.889, 5.679, 21.368], [-11.284, 8.435, 21.371], [-6.425, 5.704, 21.353], [-14.505, 8.476, 21.425], [-8.048, 4.805, 23.982], [-6.432, 7.562, 23.982], [-11.278, 4.805, 23.982], [-9.663, 7.562, 23.982], [-14.509, 4.805, 23.982], [-12.893, 7.562, 23.982], [-9.663, 5.724, 26.544], [-8.048, 8.48, 26.544], [-12.893, 5.724, 26.544], [-11.278, 8.48, 26.544], [-6.432, 5.724, 26.544], [-14.509, 8.48, 26.544]]}, "structure_relaxed_by_DFT": {"cell_angstrom": [[0.0, 5.512, 0.0], [-9.691, 0.0, 0.0], [0.0, 0.0, 32.044]], "elements": ["O", "O", "O", "O", "Ta", "Ta", "Ta", "Ta", "O", "O", "O", "O", "O", "O", "O", "O", "O", "O", "O", "O", "Ta", "Ta", "Ta", "Ta", "O", "O", "O", "O", "O", "O", "O", "O", "Ta", "Ta", "Ta", "Ta", "O", "O", "O", "O", "O", "O", "O", "O", "O", "O", "O", "O", "Ta", "Ta", "Ta", "Ta", "O", "O", "O", "O", "Mg", "Mg", "Mg", "Mg", "Mg", "Mg", "Mg", "Mg", "Mg", "Mg", "Mg", "Mg", "Mg", "Mg", "Mg", "Mg", "Mg", "Mg", "Mg", "Mg", "Mg", "Mg", "Mg", "Mg"], "positions_angstrom": [[-4.699, 0.429, 5.5], [-9.545, 0.429, 5.5], [-0.143, 3.185, 5.5], [-4.989, 3.185, 5.5], [-3.766, 4.433, 6.303], [-8.612, 4.433, 6.303], [-1.078, 1.677, 6.302], [-5.924, 1.677, 6.302], [-2.555, 2.927, 6.341], [-7.401, 2.927, 6.341], [-2.287, 0.17, 6.339], [-7.133, 0.17, 6.339], [-4.359, 4.53, 8.094], [-9.205, 4.53, 8.094], [-0.487, 1.773, 8.094], [-5.333, 1.773, 8.094], [-2.145, 3.645, 9.439], [-6.991, 3.645, 9.439], [-2.701, 0.889, 9.439], [-7.547, 0.889, 9.439], [-1.196, 2.117, 9.828], [-6.042, 2.117, 9.828], [-3.649, 4.873, 9.827], [-8.495, 4.873, 9.827], [-0.35, 0.32, 10.637], [-5.196, 0.32, 10.637], [-4.496, 3.076, 10.637], [-9.341, 3.076, 10.637], [-2.076, 2.027, 11.744], [-6.921, 2.012, 11.748], [-2.768, 4.783, 11.744], [-7.615, 4.768, 11.749], [-1.224, 0.233, 12.542], [-6.068, 0.231, 12.546], [-3.62, 2.989, 12.543], [-8.468, 2.987, 12.546], [-0.263, 4.221, 12.96], [-5.108, 4.217, 12.954], [-4.581, 1.465, 12.96], [-9.428, 1.461, 12.955], [-2.882, 3.405, 14.296], [-7.731, 3.185, 14.331], [-1.961, 0.648, 14.296], [-6.801, 0.43, 14.333], [-4.748, 4.908, 16.337], [-9.563, 4.916, 15.647], [-0.086, 2.148, 16.334], [-4.966, 2.162, 15.649], [-3.566, 3.386, 16.047], [-8.396, 3.474, 16.06], [-1.271, 0.63, 16.045], [-6.132, 0.718, 16.061], [-2.642, 1.897, 16.886], [-7.23, 2.027, 16.976], [-2.192, 4.653, 16.887], [-7.297, 4.783, 16.973], [-8.103, 4.91, 18.844], [-6.407, 7.669, 18.842], [-11.242, 4.728, 18.831], [-9.694, 7.574, 18.694], [-14.509, 4.822, 18.693], [-12.96, 7.487, 18.834], [-9.675, 5.757, 21.401], [-8.075, 8.493, 21.33], [-12.91, 5.717, 21.336], [-11.287, 8.474, 21.338], [-6.43, 5.738, 21.329], [-14.523, 8.514, 21.402], [-8.059, 4.838, 23.932], [-6.444, 7.594, 23.932], [-11.29, 4.838, 23.932], [-9.674, 7.594, 23.932], [-14.52, 4.838, 23.932], [-12.905, 7.594, 23.932], [-9.674, 5.757, 26.495], [-8.059, 8.513, 26.495], [-12.905, 5.757, 26.495], [-11.29, 8.513, 26.495], [-6.444, 5.757, 26.495], [-14.52, 8.513, 26.495]]}, "notes_on_the_results": {"warnings": ["By PET-MAD's energies of known phases, these two would react, by 0.69 eV an atom. This is their contact before any new phase has grown."]}, "run_times": ["search of a film's placings with PET-MAD (80 atoms): 53 s on 16 vCPUs (AMD EPYC).", "r²SCAN+rVV10 relaxation of a slab, 5 runs (24 to 80 atoms): 27 to 333 s each on 16 vCPUs (AMD EPYC, Intel Xeon).", "r²SCAN+rVV10 levels of a slab (80 atoms): 52 s on 16 vCPUs (Intel Xeon)."]}